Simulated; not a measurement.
{"formula": "LuNbO4", "space_group": "P2/c", "property": "point defect", "of": {"defect": "Mg on Lu's site"}, "method": {"name": "DD-RSH-CAM supercell at one k-point, with the atoms held where r²SCAN left them after a search in PBEsol, and corrected for its size", "program": "VASP 6.6.1, with our DFT code for the band gap and the permittivities, and pydefect 0.10.1 for the correction", "known_error": "Four deep acceptors' levels were 0.4 to 1.2 eV deeper than measured."}, "notes": ["Charges from +3 to −1 were calculated, in a supercell of 96 atoms whose images lie 10.7 Å apart. There, at one mean-value k-point, away from Γ, VASP relaxed 16 defect structures with PBEsol, and then, with r²SCAN, the best at each charge that the defect held. A relaxation stops, often at its first step in the second functional, once it is predicted to gain under 4 meV more in the first or 8 meV in the second, and that gain is counted. One that runs out of steps may have up to 50 meV left. The size correction (after Kumagai and Oba) uses a static permittivity of 15 to 23 by axis.", "This Mg has no valence electron left to give once the defect's charge is −1, so at +3 the further holes are on the host's atoms. Only the nearest neighbours are listed, so longer bonds may be left out.", "The remaining notes are on the crystal's structure and ground state.", "In a wide-gap oxide of Ti, V, Nb, Ta, Mo or W, the gap in r²SCAN is typically 0 to 15% below the measured edge of absorption, by our tests."], "caution": "Some of these results are doubtful; see the notes after them.", "structure": {"cell": {"a": 5.051, "b": 5.358, "c": 5.246, "beta": 95.29}, "sites": [["Lu", "2e", 0, 0.2409, 0.25], ["Nb", "2f", 0.5, 0.7088, 0.25], ["O", "4g", 0.2503, 0.0744, 0.5891], ["O", "4g", 0.2605, 0.4403, 0.9799]], "relaxed_in": "r²SCAN", "starting_structure": "a calculated one from the Materials Project"}, "values": {"host_band_gap_eV": 6.02, "stable_charges": [3, -1], "further_charges_may_be_stable": true, "transition_levels": [{"charges": "+3/-1", "above_valence_band_eV": 1.47, "below_conduction_band_eV": 4.55}]}, "ground_state": {"method": "r²SCAN", "program": "our DFT code", "energy_above_hull_meV_per_atom": 0, "magnetic_order": "none"}, "notes_on_the_results": {"notes": ["VASP then ran DD-RSH-CAM on five of the defect's structures and on the perfect cell, with the atoms held. Those are the states that were stable in r²SCAN or might become so, and the hybrid hasn't tested any other charge. The valence-band top is the perfect cell's highest level, moved by r²SCAN's step from its k-point to the true top, and the gap of 6.0 eV is DD-RSH-CAM's by our DFT code. DD-RSH-CAM's share of exact exchange falls from 100% at short range to 21% at long range, which is the inverse of the crystal's electronic permittivity, and is half way between at 0.3 Å. Where a band edge is made of d levels whose shell isn't full, DD-RSH-CAM's gap can be far too wide: by 1 to 3 eV in the monoxides from MnO to NiO (Liu et al., 2020, J. Phys.: Condens. Matter 32, 015502). In our tests it is 0.7 eV too wide in TiO₂, whose shell is empty, and in LiCoO₂, whose cobalt has no moment, it is 6.5 eV where HSE06 gives 4.2.", "As the Fermi level rises through the gap, the defect's charge goes from +3 to −1. (+3/−1) lies 1.47 eV above the valence-band top and 4.55 eV below the conduction-band bottom. It takes more than one electron at once (negative U), and there the charge +2 lies 0.11 eV higher, +1 lies 0.56 eV higher and 0 lies 0.08 eV higher.", "Counting from the valence-band top, the study from r²SCAN's energies, in HSE06's gap of 5.0 eV, has (+3/0) at 0.72 eV; (0/−1) at 0.75 eV. That puts (+3/0) 4.25 eV and (0/−1) 4.23 eV below HSE06's conduction-band bottom. That study's energy at a charge of 0 isn't plain r²SCAN's, whose self-interaction tends to spread a carrier. The trapped hole's energy is taken from its orbital, as calculated in the same structure without that carrier.", "At a charge of −1, it has 6 O at 2.14 to 2.32 Å, where Lu had 8 O at 2.27 to 2.41 Å (of which 2 O are now 2.73 Å away). At a charge of +3, it has 6 O at 1.99 to 2.20 Å, where Lu had 8 O at 2.27 to 2.41 Å (of which 2 O are now 2.67 to 2.72 Å away), and lies 0.6 Å off the site, and one O atom has moved 1.4 Å towards the defect's site, and two O have formed a bond of 1.43 Å.", "At a charge of +2, DD-RSH-CAM leaves a force of 3.2 eV/Å, net of any in the perfect cell, on an atom of a localised state that misses being stable by 0.11 eV, so that state might gain up to some tenths of an eV by relaxing. With self-interaction taken out, the study in r²SCAN traps a hole 0.75 eV from the valence-band top, at a charge of 0. Methods can differ by half an eV or more on such a carrier, even on one structure.", "Another form of this crystal is 5 meV per atom lower, so this one may be unstable to a distortion that this supercell can't hold."]}, "run_times": {"this_property": ["Our DFT code, r²SCAN DFPT permittivity and Born charges with their ground state (12 atoms, 72 k-points, further k-points of its own for the field's response): 12 s on 16 vCPUs (AMD EPYC).", "Our DFT code, RPA@r²SCAN dielectric matrix at one q-point with its ground state (12 atoms, 4 k-points, 1,269 empty bands, 150 eV screening cutoff): 16 s on 16 vCPUs (AMD EPYC).", "Our DFT code, DD-RSH-CAM single point (12 atoms, 40 k-points): 34 s on 16 vCPUs (Intel Xeon).", "Our DFT code, DD-RSH-CAM's screened stand-in single point with band energies (12 atoms, 40 k-points, bands at 3 k-points): 67 s on 16 vCPUs (AMD EPYC).", "Our DFT code, r²SCAN single point (12 atoms, 72 k-points): 8 s on 4 vCPUs (Intel Xeon).", "Our DFT code, HSE06 single point with band energies (12 atoms, 40 k-points, bands at 3 k-points): 52 s on 16 vCPUs (AMD EPYC).", "Our DFT code, r²SCAN single point with band energies (12 atoms, 160 k-points, bands at 4 k-points): 13 s on 4 vCPUs (Intel Xeon).", "Our DFT code, r²SCAN DFPT Γ-point phonons, permittivity and Born charges with their ground state (12 atoms, 72 k-points, further k-points of its own for the field's response): 25 s on 16 vCPUs (AMD EPYC).", "pydefect, finite-size charge corrections, 29 runs: 2 to 5 s each on 4 vCPUs, summing to 78 s.", "Its runs, timed or not, include those on the perfect crystal, and the semilocal search for the defect's structures."]}}